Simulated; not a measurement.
{"formula": "Zr2CBi2", "space_group": "R-3m", "property": "Bader charges", "method": {"name": "r²SCAN+rVV10, with Bader's analysis of the density", "program": "our DFT code", "known_error": "In our tests on over 100 crystals, our DFT code's and VASP's mean charges of an element differed by 0.01 e in the median, and by about 0.3 e at most, in perchlorates, where our DFT code's match a calculation with all the electrons."}, "notes": ["A Bader charge is not an oxidation state: in a salt it's usually smaller, and in an alloy it also counts how the atoms share the space.", "Our own script averages the atoms' charges, and gives any maximum of the density on a bond between two like atoms of a non-metal or metalloid to those atoms.", "Electrons between the atoms, as in an electride, count as an atom's unless the density has a maximum there.", "The values leave out spin–orbit coupling."], "caution": "The crystal's structure or ground state is in some doubt; see the notes after the results.", "structure": {"cell": {"a": 3.404, "c": 33.847}, "sites": [["Zr", "6c", 0, 0, 0.3699], ["C", "3a", 0, 0, 0], ["Bi", "6c", 0, 0, 0.2226]], "relaxed_in": "r²SCAN+rVV10", "starting_structure": "a calculated one from the Alexandria database"}, "values": {"mean_charges_e": {"Zr": 1.62, "C": -2.22, "Bi": -0.51}, "mean_basin_volumes_Å3": {"Zr": 14.3, "C": 15.2, "Bi": 34.6}}, "ground_state": {"method": "r²SCAN+rVV10", "program": "our DFT code", "energy_above_hull_meV_per_atom": 9, "magnetic_order": "none"}, "notes_on_the_results": {"notes": ["The remaining notes are on the crystal's structure and ground state.", "The crystal's relaxation moved far from the starting structure.", "The crystal's relaxation began in space group C2/m with 5 atoms in the primitive cell, and ended within 0.03 Å of the higher symmetry of space group R-3m."]}, "run_times": {"this_property": ["Our DFT code, r²SCAN+rVV10 single point with Bader charges (5 atoms, 768 k-points): 9 s on 16 vCPUs (AMD EPYC)."]}}